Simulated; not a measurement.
{"formula": "Cu2InAlTe4", "space_group": "I-42m", "property": "effective masses", "method": {"name": "r²SCAN+rVV10 without spin–orbit coupling or phonons, as the bare bands' conductivity masses, averaged over each edge's carriers at 300 K", "program": "The DFT code and BoltzTraP2 26.3.1", "known_error": "In our tests against HSE06 with spin–orbit coupling, r²SCAN's mean masses were 8% off for the electrons of 12 semiconductors and 13% off for the holes of nine, which were mostly too light."}, "notes": ["A carrier's mass is the harmonic mean over directions.", "The distance to the next band is the least at one k-point, among the states within 0.1 eV of the edge.", "Spin–orbit coupling on its heavy atoms can change the masses markedly.", "Spin–orbit coupling splits a degenerate valence top, and can make the holes' density-of-states mass lighter.", "Coordinates of k are in the reciprocal axes of the conventional cell.", "The remaining notes are on the crystal's structure and ground state.", "r²SCAN+rVV10 puts Cu's and Ag's filled d levels too high, so such a compound's gap is typically 0.6 to 1.1 eV too narrow, and can close.", "With spin–orbit coupling a gap in r²SCAN+rVV10 is usually too narrow, so it needn't be nearer the real one than the gap without."], "structure": {"cell": {"a": 6.1, "c": 12.196}, "sites": [["Cu", "4d", 0, 0.5, 0.25], ["In", "2a", 0, 0, 0], ["Al", "2b", 0, 0, 0.5], ["Te", "8i", 0.2372, 0.2372, 0.3638]], "relaxed_in": "r²SCAN+rVV10", "starting_structure": "a calculated one from the Alexandria database"}, "values": {"electron_mass_mₑ": 0.2, "electron_masses_by_direction_mₑ": {"in the ab plane": 0.18, "along c": 0.28}, "electron_density_of_states_mass_mₑ": 0.36, "effective_density_of_conduction_states_at_300_K_per_cm3": 5.4e+18, "conduction_bottom_at": "zone-boundary point k = (0.5, 0.5, 0)", "distance_to_the_next_conduction_band_eV": 0.94, "hole_mass_mₑ": 0.5, "hole_masses_by_direction_mₑ": {"in the ab plane": 0.5, "along c": 0.51}, "hole_density_of_states_mass_mₑ": 1.3, "effective_density_of_valence_states_at_300_K_per_cm3": 3.6e+19, "valence_top_at": "Γ", "distance_to_the_next_valence_band_eV": 0.0}, "ground_state": {"method": "r²SCAN+rVV10", "program": "dft", "energy_above_hull_meV_per_atom": 3, "magnetic_order": "none"}, "notes_on_the_results": {"notes": ["Two bands meet at the valence top."]}, "run_times": {"this_property": ["r²SCAN+rVV10 single point with band energies, 2 runs (8 atoms, 5×5×5 k-mesh): 23 s (bands at 1 k-point) and 26 s (bands at 30 k-points) on 4 vCPUs (AMD EPYC).", "r²SCAN+rVV10 single point with band energies, 5 runs (8 atoms, 5×5×5 k-mesh): from 15 s (bands at 145 k-points) to 33 s (bands at 320 k-points) on 16 vCPUs (AMD EPYC), summing to 2.3 min.", "BoltzTraP2, band interpolation and Boltzmann transport (8 atoms, 4 bands, 654 irreducible k-points): 17 s on 4 vCPUs (AMD EPYC).", "Together these used 41 vCPU-minutes."]}}